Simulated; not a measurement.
{"formula": "Ba3EuRu2O9", "space_group": "P6_3/mmc", "property": "lattice thermal conductivity", "of": {"temperature_K": 600}, "method": {"name": "the phonons' Boltzmann equation with three-phonon, four-phonon and isotope scattering but none by electrons or spins, and wave-like tunnelling between branches, on forces from r²SCAN", "program": "The DFT code, phono3py 4.13 and FourPhonon 1.3, with our own scripts for the force constants", "known_error": "In our tests near 300 K, some in PBEsol, crystals that were too anharmonic for this method or had imaginary modes came out at 0.3 to 4 times the measured value."}, "notes": ["The crystal is taken as perfectly ordered, and any mixing of its elements on one kind of site, as in a solid solution, would usually lower the conductivity, and greatly if their masses differ widely.", "An element's sites are numbered in the order in which the structure lists them.", "The supercells' electrons are smeared by 0.2 eV, which weakens any anomaly that comes from the Fermi surface.", "Wavevectors q are in the reciprocal axes of the conventional cell.", "The remaining notes are on the crystal's structure and ground state.", "r²SCAN puts Eu's filled 4f levels too high, which narrows the gap of a compound of divalent Eu or closes it, and its volume can be 5% too small. It also binds trivalent Eu too weakly, by about 0.6 eV for each Eu atom beyond its usual error, in our test against measurement.", "Without a U, r²SCAN can turn an insulating oxide or halide with moments into a metal.", "r²SCAN can give a metal moments that are too large, or that the real one lacks, and can choose the wrong order."], "caution": "Some of these results are doubtful; see the notes after them.", "structure": {"cell": {"a": 5.938, "c": 14.748}, "sites": [["Ba", "2b", 0, 0, 0.25], ["Ba", "4f", "1/3", "2/3", 0.1025], ["Eu", "2a", 0, 0, 0], ["Ru", "4f", "1/3", "2/3", 0.6619], ["O", "6h", 0.5125, 0.025, 0.25], ["O", "12k", 0.1774, 0.3548, 0.5918]], "relaxed_in": "r²SCAN", "starting_structure": "a calculated one from the Materials Project"}, "values": {"conductivity_W_per_m_K": null}, "ground_state": {"method": "r²SCAN", "program": "dft", "energy_above_hull_meV_per_atom": 0, "magnetic_order": "ferrimagnetic", "kind_of_order_is_decided_in_this_method": false}, "notes_on_the_results": {"notes": ["The conductivity isn't settled, since at 600 K the calculated widths of its phonons are on average 9.3% of their frequencies, and we trust this perturbation theory only up to 8%. The fitted force constants give no imaginary phonon.", "The solution itself came to 0.79 W/(m K), as a mean over directions. That and the figures below may be far off, and count as no values. In our tests, crystals that were too anharmonic mostly came out at 0.4 to 0.9 times their measured conductivities, but CuI at 4 times. The force constants were fitted to the forces in 44 randomly displaced supercells, without the long-range forces of Born charges, which need a gap.", "By direction, the solution came to 0.78 W/(m K) in the plane of a and b, and 0.82 along c.", "The forces are those of the ferrimagnetic state that was calculated, at 0 K. Its spins then have less symmetry than the crystal, so the fit averages the force constants over their domains, and misses the harmonic forces by 5.4%. Heat that the spins carry is left out, and so is their scattering of phonons. That scattering would lower the lattice's part, above all where the spins are disordered. In r²SCAN the crystal has no gap, or one of under 0.1 eV. Heat that electrons carry, which is most of a good metal's, is left out, and so is their scattering of phonons. In our test, InAs, InSb and black phosphorus, whose calculated gaps are under 0.1 eV, came within 13% of their measured conductivities. Cu, TiC and θ-TaN came within 15% of the lattice's part in published calculations that have that scattering, but W was 4 times as high. Al was about 2 to 3.5 times as high as published even without it. TiN, HfN, TaC and NbC, which were checked for their high values, were 4 to 9 times as high as published lattice parts.", "The heat capacity is 2.62 MJ/(m³ K). In displacements as large as classical thermal motion's, the cubic forces are 26% of the harmonic ones. The strongest bonds set that figure, which says little of a loosely held atom. Over all the modes, most of which carry little heat, the phonons' widths are on average 9.3% of their frequencies. Four-phonon collisions make 24% of the scattering of those that carry the heat.", "Half of the heat is carried by phonons below 67 cm⁻¹, and nine tenths below 274, in a spectrum that reaches 719 and whose widest gap runs from 637 to 684. Half is carried by free paths of over 1.0 nm, in modes that hold 3.3% of the heat capacity. Half is carried by phonons that are faster than 1.9 km/s, and half by those that live longer than 0.72 ps. These medians follow whichever modes still carry the heat, so more scattering can raise them.", "By frequency, in steps of 50 cm⁻¹ from zero, the shares of the heat are 33, 32, 16, 6, 2, 3, 2, 1 and 2%, with 3% above 450. By branch, counted from the lowest at each wavevector, the first 6 carry 10, 14, 8, 3, 3 and 7%, and the other 84 together 55%.", "These are the 8 modes with the largest shares of the heat on this mesh of 147 wavevectors, each with its number of equivalent wavevectors, its frequency, speed and lifetime, and their joint share: branch 2 at q = (1/7, 0, 0), ×6, 27 cm⁻¹, 2.6 km/s, 4.8 ps, 7.3%; branch 6 at q = (1/7, 0, 1/3), ×12, 53 cm⁻¹, 3.6 km/s, 1.2 ps, 5.6%; branch 1 at q = (1/7, 0, 1/3), ×12, 28 cm⁻¹, 2.0 km/s, 3.0 ps, 4.5%; branch 1 at q = (1/7, 0, 0), ×6, 25 cm⁻¹, 2.9 km/s, 1.4 ps, 2.8%; branch 2 at q = (1/7, 0, 1/3), ×12, 32 cm⁻¹, 2.7 km/s, 0.90 ps, 2.4%; branch 3 at q = (0, 0, 1/3), ×2, 28 cm⁻¹, 3.0 km/s, 4.0 ps, 2.3%; branch 3 at q = (1/7, 1/7, 1/3), ×12, 48 cm⁻¹, 2.3 km/s, 1.1 ps, 1.7%; branch 11 at q = (1/7, 0, 1/3), ×12, 67 cm⁻¹, 3.9 km/s, 0.39 ps, 1.7%. The modes nearest Γ also stand for the longer waves that the mesh misses, so their shares, and those of the lowest frequencies, depend on the mesh. The four-phonon rates are sampled at random, so the lifetime and share of a mode that is scattered mostly that way can be far off.", "It would be 21% higher without four-phonon scattering, the same with one isotope of each element, and 1% lower by relaxation times, which treat every collision as resisting the flow. Tunnelling between modes gives 57% of it, or 0.46 W/(m K), which is left out of the shares of the heat above. Our own correction for the longest sound waves, which phono3py's mesh samples poorly, gives 5% of the conductivity. In grains of 100 nm, whose walls scatter every phonon, it is 0.78 W/(m K), or 99% as much. That includes 0.46 W/(m K) of tunnelling, which was calculated again with the walls' scattering added to the modes' widths. Of the heat in those grains, tunnelling aside, half is carried below 69 cm⁻¹ and nine tenths below 283, and the lowest three branches carry 31%. With tunnelling, the conductivity within such a grain is 0.77 W/(m K) along a, 0.77 along b and 0.81 along c. Tunnelling isn't calculated again for the mean values without four-phonon scattering and with one isotope of each element, but is held at 0.46 W/(m K).", "By the fitted force constants, the lowest optical mode at Γ is 10 cm⁻¹, moving the atoms mostly perpendicular to c, with 100% of its kinetic energy on O (72% on O2 and 28% on O1); and the lowest mode of the waves that double the cell, at A, is 28 cm⁻¹, moving the atoms mostly perpendicular to c, with 37% of its kinetic energy on Ba (27% on Ba2), 25% on O (20% on O2), 20% on Ru and 19% on Eu. Under 40 cm⁻¹ the fit can be off by tens of cm⁻¹, and can hide a weak instability. A mode can be low because its atoms are heavy, so these shares needn't show which atom is held most loosely.", "At 600 K its phonons are strongly damped. Heat then also shifts their frequencies, which is left out, and can change the value by a third or more.", "Its harmonic spectrum, by frozen waves, has a mode of 37i cm⁻¹ at Γ, so the crystal may distort at 0 K, and all of this is for the undistorted structure. r²SCAN can invent an imaginary mode in a magnetic metal: in our test it gave a stable ferromagnet (hcp Co) a large one, in two programs. In those waves only one wavevector has an imaginary mode, as in that test, so it may well be invented, and the same error may be in the other modes.", "The remaining notes are on the crystal's structure and ground state.", "Its Eu has a moment of about 6 μB, which marks it as trivalent, or nearly so. The real trivalent ion has no moment in its ground state, since its orbital moment, which is left out here, cancels its spin. r²SCAN also puts its one empty majority-spin 4f level at or just above the Fermi level, which closes any real gap or makes it far too narrow.", "The magnetic order is undecided, since the lowest states are too close to rank with confidence.", "The Ru ions lie on a symmetry axis and, by a rough count from the net moment, may have their d level partly filled, and no run started from a Jahn–Teller distortion that alternates from ion to ion. So r²SCAN could have missed a gap that needs such a distortion, or an order of the orbitals or charges.", "In its magnetic order, a distortion shifts atoms by up to 0.06 Å, which is averaged out in the structure that is given.", "The ground state leaves out spin–orbit coupling, which is strong on Ru, and can change or remove the moments, and with them the order and any gap."]}, "run_times": {"this_property": ["Drawing of randomly displaced supercells: 2 s on 4 vCPUs (AMD EPYC).", "r²SCAN single point, 47 runs (spin-polarised): from 1.8 min (90 atoms, 20 k-points) to 19 min (150 atoms, 36 k-points) on 16 vCPUs, summing to 5.1 h.", "r²SCAN single point (150 atoms, 20 k-points, spin-polarised): 12 min on 32 vCPUs (AMD EPYC).", "phono3py and FourPhonon, phonon Boltzmann transport with three-phonon scattering and randomly sampled four-phonon processes, after a fit of force constants to given forces (30 atoms, 147 three-phonon q-points): 5.0 min on 16 vCPUs (Intel Xeon).", "Together these used 89 vCPU-hours."]}}